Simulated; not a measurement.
{"formula": "RbCdPuBr6", "space_group": "P-31c", "property": "orbital make-up of the electronic states", "method": {"name": "r²SCAN+U (U = 1 eV on Pu), with Löwdin's projections of the states", "program": "dft", "known_error": "We haven't tested it with a U on an f shell, and without a U another choice of orbitals often changes a share by 10 to 60% of itself, and typically moves a centre by 0.1 eV, or by 0.3 for an early metal's d and 0.7 for a metal's p."}, "notes": ["The DFT code projects the states on free atoms' orbitals, made orthogonal by Löwdin's method, and our own script averages over energy, so counts and shares are approximate.", "A shell's centre is the mean energy of the middle 80% of its filled states, over all its element's atoms, and its marks are the means around their 10% and 90% points. Its count includes its share of the bonds, so a formally empty shell has one too.", "In our tests against measurement (in arXiv:1505.05245 and arXiv:2007.11150), r²SCAN put the d states of Zn and Cd 1.6 to 3.2 eV too high.", "Energies are from the valence-band top, and states are counted down to −12 eV, or −17 for Rb 4p, Cd 4d, Pu 6d and Br 4p. A shell may have gaps between its marks, so its centre is a mean and needn't be a level. Weight in a distant band can pull a mark far out, and the centre too.", "The U lowers the filled states of the shell that it acts on and raises the empty ones, so these figures depend on its size.", "In reality the 5f states of Pu are much changed by spin–orbit coupling and by correlation, which are left out, so their figures are only a rough guide.", "The shares of the highest filled and the lowest empty state are means over any states that are degenerate with them. Those within 0.3 eV can differ, since a flatter band nearby can outweigh that state.", "The rest of the states lies in shells that aren't named, such as most elements' outer s, or in no orbital, as between the atoms. Most metals' empty p shells aren't projected on, so their neighbours' counts and shares take in part of that weight.", "The d shell of Pu is wide enough to take in part of the neighbours' states, so its weight in the filled states can be too high.", "These states are calculated without spin–orbit coupling, which would split Br 4p and Rb 4p.", "The remaining notes are on the crystal's structure and ground state.", "With spin–orbit coupling a gap in r²SCAN+U is usually too narrow, so it needn't be nearer the real one than the gap without.", "r²SCAN+U can choose the wrong magnetic order, or give one to a crystal that really has none."], "caution": "The crystal's structure or ground state is in some doubt; see the notes after the results.", "values": {"filled_shells": {"Rb 4p": {"electrons_per_atom": 6.0, "centre_eV": -9.94, "lower_mark_eV": -10.0, "upper_mark_eV": -9.9}, "Cd 4d": {"electrons_per_atom": 10.0, "centre_eV": -7.72, "lower_mark_eV": -7.8, "upper_mark_eV": -7.7}, "Pu 6d": {"electrons_per_atom": 1.8, "centre_eV": null, "lower_mark_eV": null, "upper_mark_eV": -1.7}, "Pu 5f": {"electrons_per_atom": 5.2, "centre_eV": -0.57, "lower_mark_eV": -1.9, "upper_mark_eV": 0.0}, "Br 4p": {"electrons_per_atom": 5.5, "centre_eV": -1.93, "lower_mark_eV": -3.1, "upper_mark_eV": -1.1}}, "shares_within_0.3_eV_of_the_valence_band_top_percent": {"Pu 5f": 87, "Br 4p": 12, "the rest": 1}, "shares_within_0.3_eV_of_the_conduction_band_bottom_percent": {"Pu 5f": 92, "Br 4p": 6, "the rest": 1}, "shares_of_the_highest_filled_state_percent": {"Pu 5f": 97, "Br 4p": 2, "the rest": 1}, "shares_of_the_lowest_empty_state_percent": {"Pu 5f": 93, "Br 4p": 4, "Pu 6d": 1, "the rest": 2}, "other_spins_edge_below_the_valence_band_top_eV": 1.03, "other_spins_edge_above_the_conduction_band_bottom_eV": 1.14, "top_and_bottom_have_opposite_spins": false}, "structure": {"cell": {"a": 7.36, "c": 15.017}, "sites": [["Rb", "2b", 0, 0, 0], ["Cd", "2c", "1/3", "2/3", 0.25], ["Pu", "2d", "2/3", "1/3", 0.25], ["Br", "12i", 0.0104, 0.3744, 0.1416]], "relaxed_in": "r²SCAN+U (U = 1 eV on Pu)", "starting_structure": "a calculated one from the Alexandria database"}, "ground_state": {"method": "r²SCAN+U", "program": "dft", "energy_above_hull_meV_per_atom": 23, "magnetic_order": "ferromagnetic", "kind_of_order_is_decided_in_this_method": false}, "notes_on_the_results": {"notes": ["Part of Pu 6d lies far down, among the s bands, which pull its lower mark down to −14.2 eV, and can pull its centre too, which comes out at −4.72 eV, so neither is given as a value.", "The highest energy at which Rb 4p holds most of the states is −9.88 eV, and the next band begins 2.05 eV above that.", "The remaining notes are on the crystal's structure and ground state.", "The ground state's moments on plutonium are the spins alone, without the orbital moments that spin–orbit coupling brings. The real moments on plutonium, and their order, may be quite different, or they may vanish.", "The magnetic order is undecided, since the lowest states are too close to rank with confidence. The spins lie 7.4 Å or more apart and hardly couple, so they would be paramagnetic at all but the lowest temperatures.", "An order of the f orbitals shifts atoms by up to 0.03 Å, which is averaged out in the structure that is given.", "The electrons with a U may settle in several states, and this is the lowest that a search found in this cell."]}, "run_times": {"this_property": ["r²SCAN+U single point with density of states (18 atoms, 48 k-points, 324-point k-mesh for the density of states, spin-polarised): 2.5 min on 16 vCPUs (AMD EPYC)."]}}